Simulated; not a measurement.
{"material": "amorphous P₀.₅Sc₀.₅O₁.₇₁N₀.₁₉ on 4H-SiC", "family": "amorphous insulators on GaN and silicon carbide", "design": {"channel": "4H-SiC", "host": "P", "guest": "Sc", "share": 0.5, "nitrogen": 0.1}, "what": "one periodic stack of amorphous P₀.₅Sc₀.₅O₁.₇₁N₀.₁₉ and 4H-SiC(0001), with two interfaces", "formula": "Sc18C120H24N8O72P18Si120", "method": "Quenched from the melt with the learned potential PET-MAD, and partly relaxed in r²SCAN with the channel's inner planes held. The barriers use this stack's line-up, HSE06 edges for the channel, and dielectric-dependent PBE0 edges for the vibrating glass. The channel is two mirrored halves, whose backs are capped with hydrogen and face each other across a gap.", "check_against_measurements": {"summary": "Barriers for holes were compared with 18 photoemission values from three groups, mostly of simple oxides on GaN. A change of insulator within one group's values was 0.63 eV off, against 1.03 eV for predicting no change, but among the metal oxides alone it was hardly better than predicting no change. Barriers for electrons failed the same check (1.6 eV off, no better than no change), and oxynitrides, the interface's own dipole and the other properties are unchecked.", "properties": {"barrier for holes": {"bar": "missed, with an error in a change of 0.63 eV, where 0.5 was allowed and predicting no change gives 1.03", "least_change_taken_as_resolved": "0.65 eV"}}, "failed": {"barrier for electrons": "an error in a change of 1.63 eV, against a bar of 0.50 and 1.60 for predicting no change"}}, "known_limit": "Against 12 measured cases on GaN and SiC, ten of this method's conduction edges were within about 0.8 eV, as often high as low. MgO's was about 3 eV too low, and that of an oxide of Al and Ti 1.5 eV too high. So a change in the barrier for electrons between insulators was no better than predicting none.", "caveats": ["By our own rule, a cell is partly crystallised if its cations' strongest Bragg peak is over half a perfect crystal's. Glassy ones have 0.15 to 0.4 of it, and some lie between.", "The hybrid's gaps of these glasses can miss those of real films by about 2 eV either way. Silica's is 9.9 eV against a measured 8.9 (Afanas'ev and Stesmans, 2000), and MgO's barriers on GaN are 2.3 eV for holes and 0.1 for electrons, against a measured 1.2 and 2.8 (Supardan and colleagues, 2019)."], "quench_ps": 13.8, "partly_crystallised": false, "strongest_bragg_peak_of_the_cations": 0.217, "barriers_ev": {"electrons": 2.383, "holes": 1.69}, "r2scan_gap_at_one_k_point_ev": 3.126, "largest_force_left_ev_angstrom": 0.379, "structure_from_learned_potential": {"lattice_angstrom": [[9.228, 5.328, 0.0], [-9.228, 5.328, 0.0], [0.0, 0.0, 46.098]], "sites_fractional": [["Si", 0.995, 0.4949, 0.5933], ["Si", 0.1617, 0.828, 0.5932], ["Si", 0.0002, 0.0066, 0.594], ["Si", 0.1678, 0.3353, 0.5928], ["Si", 0.3334, 0.6643, 0.5926], ["Si", 0.3301, 0.1642, 0.596], ["Si", 0.4959, 0.502, 0.5945], ["Si", 0.6663, 0.8419, 0.5964], ["Si", 0.493, 0.9952, 0.5948], ["Si", 0.6659, 0.334, 0.5931], ["Si", 0.8402, 0.6774, 0.5954], ["Si", 0.8292, 0.1664, 0.595], ["C", 0.1636, 0.6623, 0.581], ["C", 0.3283, 0.9967, 0.5811], ["C", 0.1687, 0.1691, 0.5803], ["C", 0.3335, 0.5004, 0.5788], ["C", 0.4974, 0.8325, 0.5805], ["C", 0.4985, 0.3344, 0.5823], ["C", 0.6679, 0.6704, 0.5836], ["C", 0.832, 0.0031, 0.5806], ["C", 0.6621, 0.1647, 0.581], ["C", 0.8328, 0.5048, 0.581], ["C", 0.0015, 0.8378, 0.5804], ["C", 0.997, 0.3312, 0.5803], ["Si", 0.1662, 0.6657, 0.5395], ["Si", 0.3321, 0.9994, 0.54], ["Si", 0.1672, 0.1669, 0.5398], ["Si", 0.3336, 0.5, 0.5389], ["Si", 0.5, 0.8334, 0.5399], ["Si", 0.4993, 0.3334, 0.5403], ["Si", 0.6671, 0.6676, 0.5408], ["Si", 0.8329, 0.0009, 0.54], ["Si", 0.6658, 0.1657, 0.5399], ["Si", 0.8332, 0.5013, 0.5397], ["Si", 0.0003, 0.8343, 0.5396], ["Si", 0.9992, 0.3324, 0.5395], ["C", 0.1667, 0.5, 0.5263], ["C", 0.3333, 0.8333, 0.5263], ["C", 0.1667, 1.0, 0.5263], ["C", 0.3333, 0.3333, 0.5263], ["C", 0.5, 0.6667, 0.5263], ["C", 0.5, 0.1667, 0.5263], ["C", 0.6667, 0.5, 0.5263], ["C", 0.8333, 0.8333, 0.5263], ["C", 0.6667, 1.0, 0.5263], ["C", 0.8333, 0.3333, 0.5263], ["C", 0.0, 0.6667, 0.5263], ["C", 0.0, 0.1667, 0.5263], ["Si", 0.1667, 0.5, 0.4852], ["Si", 0.3333, 0.8333, 0.4852], ["Si", 0.1667, 1.0, 0.4852], ["Si", 0.3333, 0.3333, 0.4852], ["Si", 0.5, 0.6667, 0.4852], ["Si", 0.5, 0.1667, 0.4852], ["Si", 0.6667, 0.5, 0.4852], ["Si", 0.8333, 0.8333, 0.4852], ["Si", 0.6667, 1.0, 0.4852], ["Si", 0.8333, 0.3333, 0.4852], ["Si", 0.0, 0.6667, 0.4852], ["Si", 0.0, 0.1667, 0.4852], ["C", 0.1667, 0.6667, 0.4716], ["C", 0.3333, 0.0, 0.4716], ["C", 0.1667, 0.1667, 0.4716], ["C", 0.3333, 0.5, 0.4716], ["C", 0.5, 0.8333, 0.4716], ["C", 0.5, 0.3333, 0.4716], ["C", 0.6667, 0.6667, 0.4716], ["C", 0.8333, 0.0, 0.4716], ["C", 0.6667, 0.1667, 0.4716], ["C", 0.8333, 0.5, 0.4716], ["C", 0.0, 0.8333, 0.4716], ["C", 0.0, 0.3333, 0.4716], ["Si", 0.1667, 0.6667, 0.4306], ["Si", 0.3333, 0.0, 0.4306], ["Si", 0.1667, 0.1667, 0.4306], ["Si", 0.3333, 0.5, 0.4306], ["Si", 0.5, 0.8333, 0.4306], ["Si", 0.5, 0.3333, 0.4306], ["Si", 0.6667, 0.6667, 0.4306], ["Si", 0.8333, 0.0, 0.4306], ["Si", 0.6667, 0.1667, 0.4306], ["Si", 0.8333, 0.5, 0.4306], ["Si", 0.0, 0.8333, 0.4306], ["Si", 0.0, 0.3333, 0.4306], ["C", 1.0, 0.5, 0.4171], ["C", 0.1667, 0.8333, 0.4171], ["C", 0.0, 0.0, 0.4171], ["C", 0.1667, 0.3333, 0.4171], ["C", 0.3333, 0.6667, 0.4171], ["C", 0.3333, 0.1667, 0.4171], ["C", 0.5, 0.5, 0.4171], ["C", 0.6667, 0.8333, 0.4171], ["C", 0.5, 1.0, 0.4171], ["C", 0.6667, 0.3333, 0.4171], ["C", 0.8333, 0.6667, 0.4171], ["C", 0.8333, 0.1667, 0.4171], ["Si", 1.0, 0.5, 0.376], ["Si", 0.1667, 0.8333, 0.376], ["Si", 0.0, 0.0, 0.376], ["Si", 0.1667, 0.3333, 0.376], ["Si", 0.3333, 0.6667, 0.376], ["Si", 0.3333, 0.1667, 0.376], ["Si", 0.5, 0.5, 0.376], ["Si", 0.6667, 0.8333, 0.376], ["Si", 0.5, 1.0, 0.376], ["Si", 0.6667, 0.3333, 0.376], ["Si", 0.8333, 0.6667, 0.376], ["Si", 0.8333, 0.1667, 0.376], ["C", 0.1667, 0.6667, 0.3623], ["C", 0.3333, 0.0, 0.3623], ["C", 0.1667, 0.1667, 0.3623], ["C", 0.3333, 0.5, 0.3623], ["C", 0.5, 0.8333, 0.3623], ["C", 0.5, 0.3333, 0.3623], ["C", 0.6667, 0.6667, 0.3623], ["C", 0.8333, 0.0, 0.3623], ["C", 0.6667, 0.1667, 0.3623], ["C", 0.8333, 0.5, 0.3623], ["C", 0.0, 0.8333, 0.3623], ["C", 0.0, 0.3333, 0.3623], ["H", 0.1667, 0.6667, 0.3391], ["H", 0.3333, 0.0, 0.3391], ["H", 0.1667, 0.1667, 0.3391], ["H", 0.3333, 0.5, 0.3391], ["H", 0.5, 0.8333, 0.3391], ["H", 0.5, 0.3333, 0.3391], ["H", 0.6667, 0.6667, 0.3391], ["H", 0.8333, 0.0, 0.3391], ["H", 0.6667, 0.1667, 0.3391], ["H", 0.8333, 0.5, 0.3391], ["H", 0.0, 0.8333, 0.3391], ["H", 0.0, 0.3333, 0.3391], ["Si", 0.9987, 0.5038, 0.0004], ["Si", 0.168, 0.8357, 0.0004], ["Si", 0.0002, 0.9989, 0.0011], ["Si", 0.1699, 0.3288, 0.998], ["Si", 0.3353, 0.6668, 0.9977], ["Si", 0.3386, 0.1695, 0.0008], ["Si", 0.5036, 0.5039, 0.9991], ["Si", 0.6651, 0.8324, 0.0002], ["Si", 0.4978, 0.9987, 0.9986], ["Si", 0.6713, 0.3416, 0.0007], ["Si", 0.8332, 0.669, 0.0048], ["Si", 0.828, 0.1608, 0.9984], ["C", 0.1684, 0.6671, 0.0125], ["C", 0.3346, 0.0002, 0.0139], ["C", 0.1681, 0.1661, 0.0139], ["C", 0.3327, 0.4992, 0.012], ["C", 0.4988, 0.8332, 0.013], ["C", 0.5042, 0.3379, 0.0134], ["C", 0.666, 0.6686, 0.015], ["C", 0.8329, 0.9997, 0.0137], ["C", 0.6656, 0.1692, 0.0121], ["C", 0.8351, 0.5013, 0.0158], ["C", 0.0024, 0.8347, 0.0149], ["C", 0.9999, 0.3325, 0.0102], ["Si", 0.1674, 0.6668, 0.0542], ["Si", 0.3337, 0.9999, 0.0546], ["Si", 0.167, 0.167, 0.0546], ["Si", 0.333, 0.4998, 0.0538], ["Si", 0.4994, 0.8332, 0.0542], ["Si", 0.5009, 0.3344, 0.0546], ["Si", 0.6658, 0.667, 0.0553], ["Si", 0.833, 1.0, 0.0546], ["Si", 0.6661, 0.1669, 0.0541], ["Si", 0.8334, 0.4995, 0.0559], ["Si", 0.001, 0.8342, 0.0554], ["Si", 0.0003, 0.333, 0.0536], ["C", 0.1667, 0.5, 0.0682], ["C", 0.3333, 0.8333, 0.0682], ["C", 0.1667, 1.0, 0.0682], ["C", 0.3333, 0.3333, 0.0682], ["C", 0.5, 0.6667, 0.0682], ["C", 0.5, 0.1667, 0.0682], ["C", 0.6667, 0.5, 0.0682], ["C", 0.8333, 0.8333, 0.0682], ["C", 0.6667, 1.0, 0.0682], ["C", 0.8333, 0.3333, 0.0682], ["C", 0.0, 0.6667, 0.0682], ["C", 0.0, 0.1667, 0.0682], ["Si", 0.1667, 0.5, 0.1092], ["Si", 0.3333, 0.8333, 0.1092], ["Si", 0.1667, 1.0, 0.1092], ["Si", 0.3333, 0.3333, 0.1092], ["Si", 0.5, 0.6667, 0.1092], ["Si", 0.5, 0.1667, 0.1092], ["Si", 0.6667, 0.5, 0.1092], ["Si", 0.8333, 0.8333, 0.1092], ["Si", 0.6667, 1.0, 0.1092], ["Si", 0.8333, 0.3333, 0.1092], ["Si", 0.0, 0.6667, 0.1092], ["Si", 0.0, 0.1667, 0.1092], ["C", 0.1667, 0.6667, 0.1229], ["C", 0.3333, 0.0, 0.1229], ["C", 0.1667, 0.1667, 0.1229], ["C", 0.3333, 0.5, 0.1229], ["C", 0.5, 0.8333, 0.1229], ["C", 0.5, 0.3333, 0.1229], ["C", 0.6667, 0.6667, 0.1229], ["C", 0.8333, 0.0, 0.1229], ["C", 0.6667, 0.1667, 0.1229], ["C", 0.8333, 0.5, 0.1229], ["C", 0.0, 0.8333, 0.1229], ["C", 0.0, 0.3333, 0.1229], ["Si", 0.1667, 0.6667, 0.1639], ["Si", 0.3333, 0.0, 0.1639], ["Si", 0.1667, 0.1667, 0.1639], ["Si", 0.3333, 0.5, 0.1639], ["Si", 0.5, 0.8333, 0.1639], ["Si", 0.5, 0.3333, 0.1639], ["Si", 0.6667, 0.6667, 0.1639], ["Si", 0.8333, 0.0, 0.1639], ["Si", 0.6667, 0.1667, 0.1639], ["Si", 0.8333, 0.5, 0.1639], ["Si", 0.0, 0.8333, 0.1639], ["Si", 0.0, 0.3333, 0.1639], ["C", 1.0, 0.5, 0.1774], ["C", 0.1667, 0.8333, 0.1774], ["C", 0.0, 0.0, 0.1774], ["C", 0.1667, 0.3333, 0.1774], ["C", 0.3333, 0.6667, 0.1774], ["C", 0.3333, 0.1667, 0.1774], ["C", 0.5, 0.5, 0.1774], ["C", 0.6667, 0.8333, 0.1774], ["C", 0.5, 1.0, 0.1774], ["C", 0.6667, 0.3333, 0.1774], ["C", 0.8333, 0.6667, 0.1774], ["C", 0.8333, 0.1667, 0.1774], ["Si", 1.0, 0.5, 0.2185], ["Si", 0.1667, 0.8333, 0.2185], ["Si", 0.0, 0.0, 0.2185], ["Si", 0.1667, 0.3333, 0.2185], ["Si", 0.3333, 0.6667, 0.2185], ["Si", 0.3333, 0.1667, 0.2185], ["Si", 0.5, 0.5, 0.2185], ["Si", 0.6667, 0.8333, 0.2185], ["Si", 0.5, 1.0, 0.2185], ["Si", 0.6667, 0.3333, 0.2185], ["Si", 0.8333, 0.6667, 0.2185], ["Si", 0.8333, 0.1667, 0.2185], ["C", 0.1667, 0.6667, 0.2322], ["C", 0.3333, 0.0, 0.2322], ["C", 0.1667, 0.1667, 0.2322], ["C", 0.3333, 0.5, 0.2322], ["C", 0.5, 0.8333, 0.2322], ["C", 0.5, 0.3333, 0.2322], ["C", 0.6667, 0.6667, 0.2322], ["C", 0.8333, 0.0, 0.2322], ["C", 0.6667, 0.1667, 0.2322], ["C", 0.8333, 0.5, 0.2322], ["C", 0.0, 0.8333, 0.2322], ["C", 0.0, 0.3333, 0.2322], ["H", 0.1667, 0.6667, 0.2554], ["H", 0.3333, 0.0, 0.2554], ["H", 0.1667, 0.1667, 0.2554], ["H", 0.3333, 0.5, 0.2554], ["H", 0.5, 0.8333, 0.2554], ["H", 0.5, 0.3333, 0.2554], ["H", 0.6667, 0.6667, 0.2554], ["H", 0.8333, 0.0, 0.2554], ["H", 0.6667, 0.1667, 0.2554], ["H", 0.8333, 0.5, 0.2554], ["H", 0.0, 0.8333, 0.2554], ["H", 0.0, 0.3333, 0.2554], ["O", 0.1665, 0.0294, 0.8679], ["Sc", 0.1966, 0.0306, 0.9424], ["O", 0.6119, 0.8591, 0.8624], ["O", 0.3558, 0.3628, 0.7173], ["Sc", 0.5072, 0.6376, 0.9335], ["O", 0.7046, 0.3808, 0.9633], ["O", 0.4419, 0.7793, 0.9069], ["P", 0.6222, 0.8752, 0.757], ["O", 0.666, 0.8705, 0.6302], ["O", 0.9625, 0.6396, 0.6735], ["O", 0.6605, 0.7674, 0.7362], ["O", 0.0697, 0.2412, 0.692], ["P", 0.1801, 0.05, 0.7573], ["O", 0.171, 0.8436, 0.9646], ["Sc", 0.5544, 0.595, 0.7651], ["N", 0.3321, 0.1167, 0.7381], ["O", 0.1019, 0.8842, 0.7589], ["P", 0.9154, 0.2818, 0.9067], ["O", 0.7006, 0.6344, 0.8289], ["O", 0.9641, 0.4706, 0.6293], ["O", 0.0072, 0.8889, 0.9115], ["O", 0.5795, 0.0408, 0.8889], ["P", 0.649, 0.2818, 0.8337], ["Sc", 0.284, 0.7966, 0.9342], ["O", 0.9236, 0.534, 0.7331], ["N", 0.8459, 0.5833, 0.9205], ["O", 0.9045, 0.7085, 0.8722], ["P", 0.4258, 0.2871, 0.7325], ["O", 0.6902, 0.3375, 0.6291], ["O", 0.5934, 0.7857, 0.7845], ["O", 0.7151, 0.6391, 0.6991], ["P", 0.5093, 0.383, 0.8695], ["O", 0.3653, 0.5856, 0.7509], ["O", 0.0105, 0.3466, 0.7352], ["O", 0.9554, 0.4509, 0.7793], ["N", 0.6698, 0.3898, 0.8079], ["Sc", 0.9203, 0.1151, 0.7221], ["O", 0.9288, 0.6402, 0.8111], ["O", 0.9202, 0.9963, 0.8717], ["N", 0.1815, 0.3551, 0.6299], ["O", 0.1454, 0.796, 0.6299], ["P", 0.8391, 0.5329, 0.9523], ["O", 0.2334, 0.7157, 0.7681], ["O", 0.5945, 0.7833, 0.6845], ["O", 0.4862, 0.1562, 0.8321], ["O", 0.7969, 0.3154, 0.9154], ["O", 0.6618, 0.8246, 0.9646], ["P", 0.0586, 0.0313, 0.8889], ["P", 0.8254, 0.3349, 0.643], ["O", 0.8209, 0.1035, 0.9109], ["P", 0.0131, 0.7645, 0.6529], ["N", 0.8287, 0.1899, 0.6335], ["P", 0.9068, 0.392, 0.7492], ["Sc", 0.7836, 0.089, 0.8638], ["O", 0.3294, 0.6391, 0.6285], ["O", 0.4644, 0.5033, 0.6303], ["O", 0.974, 0.5251, 0.9644], ["Sc", 0.3204, 0.9986, 0.6564], ["Sc", 0.2167, 0.4377, 0.7127], ["O", 0.4947, 0.9957, 0.9629], ["P", 0.3208, 0.4976, 0.6423], ["P", 0.7652, 0.5702, 0.8076], ["N", 0.1209, 0.1539, 0.9139], ["Sc", 0.4173, 0.2634, 0.8036], ["O", 0.7038, 0.7767, 0.912], ["P", 0.3284, 0.71, 0.744], ["P", 0.1751, 0.3212, 0.9283], ["O", 0.3335, 0.1527, 0.6308], ["Sc", 0.8287, 0.9434, 0.9382], ["Sc", 0.6135, 0.964, 0.6633], ["O", 0.8588, 0.9156, 0.7007], ["O", 0.8787, 0.7147, 0.6313], ["O", 0.1782, 0.3012, 0.9626], ["O", 0.9402, 0.2867, 0.8739], ["O", 0.7543, 0.0221, 0.7557], ["O", 0.0944, 0.9079, 0.6684], ["O", 0.8028, 0.1316, 0.9634], ["O", 0.0016, 0.0216, 0.6284], ["O", 0.9991, 0.9874, 0.9657], ["Sc", 0.7225, 0.7287, 0.8699], ["O", 0.5167, 0.5197, 0.9645], ["O", 0.74, 0.2102, 0.8355], ["Sc", 0.0299, 0.676, 0.7717], ["O", 0.2484, 0.656, 0.7153], ["O", 0.3401, 0.673, 0.9618], ["O", 0.3473, 0.1728, 0.966], ["O", 0.5636, 0.5297, 0.8837], ["O", 0.8302, 0.6556, 0.9691], ["O", 0.323, 0.437, 0.9187], ["Sc", 0.6515, 0.1277, 0.9348], ["Sc", 0.3616, 0.0473, 0.8751], ["N", 0.056, 0.3656, 0.9243], ["O", 0.2302, 0.1129, 0.7888], ["O", 0.3237, 0.9865, 0.9161], ["O", 0.8136, 0.3535, 0.6749], ["O", 0.4684, 0.3702, 0.7638], ["O", 0.7523, 0.2722, 0.7442], ["O", 0.1113, 0.7179, 0.9045], ["O", 0.078, 0.1002, 0.7456], ["O", 0.3213, 0.5119, 0.6741], ["O", 0.4276, 0.2545, 0.8894], ["P", 0.4941, 0.8745, 0.8794], ["O", 0.4648, 0.017, 0.6846], ["Sc", 0.7876, 0.4989, 0.7001], ["Sc", 0.0158, 0.1765, 0.653], ["Sc", 0.5813, 0.0987, 0.7207], ["O", 0.566, 0.3174, 0.716], ["O", 0.4271, 0.3695, 0.8412], ["O", 0.6543, 0.3691, 0.8626], ["O", 0.3701, 0.8622, 0.8614], ["P", 0.7119, 0.7802, 0.7019], ["N", 0.4824, 0.8707, 0.7428], ["P", 0.9657, 0.7081, 0.9016], ["O", 0.4739, 0.9814, 0.6299], ["O", 0.7434, 0.6081, 0.776], ["O", 0.7319, 0.0818, 0.698]]}, "structure_after_r2scan": {"lattice_angstrom": [[9.228, 5.328, 0.0], [-9.228, 5.328, 0.0], [0.0, 0.0, 46.098]], "sites_fractional": [["Si", 0.9953, 0.4943, 0.5934], ["Si", 0.1627, 0.8273, 0.5937], ["Si", 0.0003, 0.0054, 0.5943], ["Si", 0.1683, 0.3346, 0.5929], ["Si", 0.3338, 0.6633, 0.593], ["Si", 0.3309, 0.1628, 0.5962], ["Si", 0.497, 0.5006, 0.5942], ["Si", 0.6664, 0.8394, 0.5967], ["Si", 0.494, 0.9943, 0.5953], ["Si", 0.6662, 0.3334, 0.5933], ["Si", 0.8412, 0.6766, 0.5959], ["Si", 0.8298, 0.1665, 0.5949], ["C", 0.1643, 0.6618, 0.5813], ["C", 0.3295, 0.9958, 0.5813], ["C", 0.169, 0.168, 0.5805], ["C", 0.3342, 0.5, 0.5788], ["C", 0.4981, 0.8317, 0.5808], ["C", 0.4989, 0.3332, 0.5823], ["C", 0.6687, 0.6692, 0.5837], ["C", 0.8317, 0.0017, 0.5809], ["C", 0.6622, 0.1641, 0.5811], ["C", 0.8331, 0.5042, 0.5811], ["C", 0.0022, 0.8372, 0.5807], ["C", 0.9981, 0.3311, 0.5803], ["Si", 0.1663, 0.6655, 0.5398], ["Si", 0.3322, 0.9991, 0.5402], ["Si", 0.1673, 0.1667, 0.54], ["Si", 0.3336, 0.4999, 0.539], ["Si", 0.5, 0.8332, 0.5401], ["Si", 0.4993, 0.333, 0.5404], ["Si", 0.6674, 0.6674, 0.5409], ["Si", 0.8328, 0.0007, 0.5402], ["Si", 0.6656, 0.1653, 0.5401], ["Si", 0.8332, 0.5014, 0.5399], ["Si", 0.0005, 0.8343, 0.5398], ["Si", 0.9994, 0.3324, 0.5397], ["C", 0.1667, 0.5, 0.5263], ["C", 0.3333, 0.8333, 0.5263], ["C", 0.1667, 1.0, 0.5263], ["C", 0.3333, 0.3333, 0.5263], ["C", 0.5, 0.6667, 0.5263], ["C", 0.5, 0.1667, 0.5263], ["C", 0.6667, 0.5, 0.5263], ["C", 0.8333, 0.8333, 0.5263], ["C", 0.6667, 1.0, 0.5263], ["C", 0.8333, 0.3333, 0.5263], ["C", 0.0, 0.6667, 0.5263], ["C", 0.0, 0.1667, 0.5263], ["Si", 0.1667, 0.5, 0.4852], ["Si", 0.3333, 0.8333, 0.4852], ["Si", 0.1667, 1.0, 0.4852], ["Si", 0.3333, 0.3333, 0.4852], ["Si", 0.5, 0.6667, 0.4852], ["Si", 0.5, 0.1667, 0.4852], ["Si", 0.6667, 0.5, 0.4852], ["Si", 0.8333, 0.8333, 0.4852], ["Si", 0.6667, 1.0, 0.4852], ["Si", 0.8333, 0.3333, 0.4852], ["Si", 0.0, 0.6667, 0.4852], ["Si", 0.0, 0.1667, 0.4852], ["C", 0.1667, 0.6667, 0.4716], ["C", 0.3333, 0.0, 0.4716], ["C", 0.1667, 0.1667, 0.4716], ["C", 0.3333, 0.5, 0.4716], ["C", 0.5, 0.8333, 0.4716], ["C", 0.5, 0.3333, 0.4716], ["C", 0.6667, 0.6667, 0.4716], ["C", 0.8333, 0.0, 0.4716], ["C", 0.6667, 0.1667, 0.4716], ["C", 0.8333, 0.5, 0.4716], ["C", 0.0, 0.8333, 0.4716], ["C", 0.0, 0.3333, 0.4716], ["Si", 0.1667, 0.6667, 0.4306], ["Si", 0.3333, 0.0, 0.4306], ["Si", 0.1667, 0.1667, 0.4306], ["Si", 0.3333, 0.5, 0.4306], ["Si", 0.5, 0.8333, 0.4306], ["Si", 0.5, 0.3333, 0.4306], ["Si", 0.6667, 0.6667, 0.4306], ["Si", 0.8333, 0.0, 0.4306], ["Si", 0.6667, 0.1667, 0.4306], ["Si", 0.8333, 0.5, 0.4306], ["Si", 0.0, 0.8333, 0.4306], ["Si", 0.0, 0.3333, 0.4306], ["C", 1.0, 0.5, 0.4171], ["C", 0.1667, 0.8333, 0.4171], ["C", 0.0, 0.0, 0.4171], ["C", 0.1667, 0.3333, 0.4171], ["C", 0.3333, 0.6667, 0.4171], ["C", 0.3333, 0.1667, 0.4171], ["C", 0.5, 0.5, 0.4171], ["C", 0.6667, 0.8333, 0.4171], ["C", 0.5, 1.0, 0.4171], ["C", 0.6667, 0.3333, 0.4171], ["C", 0.8333, 0.6667, 0.4171], ["C", 0.8333, 0.1667, 0.4171], ["Si", 1.0, 0.5, 0.376], ["Si", 0.1667, 0.8333, 0.376], ["Si", 0.0, 0.0, 0.376], ["Si", 0.1667, 0.3333, 0.376], ["Si", 0.3333, 0.6667, 0.376], ["Si", 0.3333, 0.1667, 0.376], ["Si", 0.5, 0.5, 0.376], ["Si", 0.6667, 0.8333, 0.376], ["Si", 0.5, 1.0, 0.376], ["Si", 0.6667, 0.3333, 0.376], ["Si", 0.8333, 0.6667, 0.376], ["Si", 0.8333, 0.1667, 0.376], ["C", 0.1667, 0.6667, 0.3623], ["C", 0.3333, 0.0, 0.3623], ["C", 0.1667, 0.1667, 0.3623], ["C", 0.3333, 0.5, 0.3623], ["C", 0.5, 0.8333, 0.3623], ["C", 0.5, 0.3333, 0.3623], ["C", 0.6667, 0.6667, 0.3623], ["C", 0.8333, 0.0, 0.3623], ["C", 0.6667, 0.1667, 0.3623], ["C", 0.8333, 0.5, 0.3623], ["C", 0.0, 0.8333, 0.3623], ["C", 0.0, 0.3333, 0.3623], ["H", 0.1667, 0.6667, 0.3391], ["H", 0.3333, 0.0, 0.3391], ["H", 0.1667, 0.1667, 0.3391], ["H", 0.3333, 0.5, 0.3391], ["H", 0.5, 0.8333, 0.3391], ["H", 0.5, 0.3333, 0.3391], ["H", 0.6667, 0.6667, 0.3391], ["H", 0.8333, 0.0, 0.3391], ["H", 0.6667, 0.1667, 0.3391], ["H", 0.8333, 0.5, 0.3391], ["H", 0.0, 0.8333, 0.3391], ["H", 0.0, 0.3333, 0.3391], ["Si", 0.9976, 0.5019, 0.0004], ["Si", 0.1676, 0.8341, 0.0003], ["Si", 0.9997, 0.9975, 0.0007], ["Si", 0.1685, 0.3273, 0.9978], ["Si", 0.3348, 0.6653, 0.9979], ["Si", 0.3371, 0.1675, 0.0007], ["Si", 0.5023, 0.5017, 0.9995], ["Si", 0.6653, 0.8311, 0.9999], ["Si", 0.4969, 0.9971, 0.9988], ["Si", 0.6702, 0.34, 0.0008], ["Si", 0.8329, 0.6675, 0.0045], ["Si", 0.827, 0.1593, 0.9983], ["C", 0.1676, 0.6656, 0.0124], ["C", 0.3338, 0.999, 0.014], ["C", 0.1671, 0.1652, 0.0137], ["C", 0.3315, 0.4974, 0.0121], ["C", 0.4991, 0.8319, 0.013], ["C", 0.5028, 0.3357, 0.0135], ["C", 0.666, 0.6673, 0.0148], ["C", 0.8327, 0.9984, 0.0135], ["C", 0.665, 0.168, 0.0122], ["C", 0.8344, 0.5002, 0.0158], ["C", 0.0018, 0.8333, 0.0147], ["C", 0.9993, 0.3315, 0.0102], ["Si", 0.1673, 0.6665, 0.0541], ["Si", 0.3335, 0.9996, 0.0546], ["Si", 0.1667, 0.1666, 0.0545], ["Si", 0.3327, 0.4993, 0.0537], ["Si", 0.4995, 0.8329, 0.0541], ["Si", 0.5006, 0.3338, 0.0545], ["Si", 0.6659, 0.6669, 0.0551], ["Si", 0.833, 0.9996, 0.0544], ["Si", 0.6659, 0.1667, 0.054], ["Si", 0.8333, 0.4994, 0.0558], ["Si", 0.0009, 0.8339, 0.0552], ["Si", 0.0001, 0.3328, 0.0535], ["C", 0.1667, 0.5, 0.0682], ["C", 0.3333, 0.8333, 0.0682], ["C", 0.1667, 1.0, 0.0682], ["C", 0.3333, 0.3333, 0.0682], ["C", 0.5, 0.6667, 0.0682], ["C", 0.5, 0.1667, 0.0682], ["C", 0.6667, 0.5, 0.0682], ["C", 0.8333, 0.8333, 0.0682], ["C", 0.6667, 1.0, 0.0682], ["C", 0.8333, 0.3333, 0.0682], ["C", 0.0, 0.6667, 0.0682], ["C", 0.0, 0.1667, 0.0682], ["Si", 0.1667, 0.5, 0.1092], ["Si", 0.3333, 0.8333, 0.1092], ["Si", 0.1667, 1.0, 0.1092], ["Si", 0.3333, 0.3333, 0.1092], ["Si", 0.5, 0.6667, 0.1092], ["Si", 0.5, 0.1667, 0.1092], ["Si", 0.6667, 0.5, 0.1092], ["Si", 0.8333, 0.8333, 0.1092], ["Si", 0.6667, 1.0, 0.1092], ["Si", 0.8333, 0.3333, 0.1092], ["Si", 0.0, 0.6667, 0.1092], ["Si", 0.0, 0.1667, 0.1092], ["C", 0.1667, 0.6667, 0.1229], ["C", 0.3333, 0.0, 0.1229], ["C", 0.1667, 0.1667, 0.1229], ["C", 0.3333, 0.5, 0.1229], ["C", 0.5, 0.8333, 0.1229], ["C", 0.5, 0.3333, 0.1229], ["C", 0.6667, 0.6667, 0.1229], ["C", 0.8333, 0.0, 0.1229], ["C", 0.6667, 0.1667, 0.1229], ["C", 0.8333, 0.5, 0.1229], ["C", 0.0, 0.8333, 0.1229], ["C", 0.0, 0.3333, 0.1229], ["Si", 0.1667, 0.6667, 0.1639], ["Si", 0.3333, 0.0, 0.1639], ["Si", 0.1667, 0.1667, 0.1639], ["Si", 0.3333, 0.5, 0.1639], ["Si", 0.5, 0.8333, 0.1639], ["Si", 0.5, 0.3333, 0.1639], ["Si", 0.6667, 0.6667, 0.1639], ["Si", 0.8333, 0.0, 0.1639], ["Si", 0.6667, 0.1667, 0.1639], ["Si", 0.8333, 0.5, 0.1639], ["Si", 0.0, 0.8333, 0.1639], ["Si", 0.0, 0.3333, 0.1639], ["C", 1.0, 0.5, 0.1774], ["C", 0.1667, 0.8333, 0.1774], ["C", 0.0, 0.0, 0.1774], ["C", 0.1667, 0.3333, 0.1774], ["C", 0.3333, 0.6667, 0.1774], ["C", 0.3333, 0.1667, 0.1774], ["C", 0.5, 0.5, 0.1774], ["C", 0.6667, 0.8333, 0.1774], ["C", 0.5, 1.0, 0.1774], ["C", 0.6667, 0.3333, 0.1774], ["C", 0.8333, 0.6667, 0.1774], ["C", 0.8333, 0.1667, 0.1774], ["Si", 1.0, 0.5, 0.2185], ["Si", 0.1667, 0.8333, 0.2185], ["Si", 0.0, 0.0, 0.2185], ["Si", 0.1667, 0.3333, 0.2185], ["Si", 0.3333, 0.6667, 0.2185], ["Si", 0.3333, 0.1667, 0.2185], ["Si", 0.5, 0.5, 0.2185], ["Si", 0.6667, 0.8333, 0.2185], ["Si", 0.5, 1.0, 0.2185], ["Si", 0.6667, 0.3333, 0.2185], ["Si", 0.8333, 0.6667, 0.2185], ["Si", 0.8333, 0.1667, 0.2185], ["C", 0.1667, 0.6667, 0.2322], ["C", 0.3333, 0.0, 0.2322], ["C", 0.1667, 0.1667, 0.2322], ["C", 0.3333, 0.5, 0.2322], ["C", 0.5, 0.8333, 0.2322], ["C", 0.5, 0.3333, 0.2322], ["C", 0.6667, 0.6667, 0.2322], ["C", 0.8333, 0.0, 0.2322], ["C", 0.6667, 0.1667, 0.2322], ["C", 0.8333, 0.5, 0.2322], ["C", 0.0, 0.8333, 0.2322], ["C", 0.0, 0.3333, 0.2322], ["H", 0.1667, 0.6667, 0.2554], ["H", 0.3333, 0.0, 0.2554], ["H", 0.1667, 0.1667, 0.2554], ["H", 0.3333, 0.5, 0.2554], ["H", 0.5, 0.8333, 0.2554], ["H", 0.5, 0.3333, 0.2554], ["H", 0.6667, 0.6667, 0.2554], ["H", 0.8333, 0.0, 0.2554], ["H", 0.6667, 0.1667, 0.2554], ["H", 0.8333, 0.5, 0.2554], ["H", 0.0, 0.8333, 0.2554], ["H", 0.0, 0.3333, 0.2554], ["O", 0.1632, 0.0154, 0.8685], ["Sc", 0.1983, 0.0252, 0.9417], ["O", 0.6069, 0.8412, 0.8623], ["O", 0.3498, 0.3421, 0.7208], ["Sc", 0.5011, 0.6317, 0.9347], ["O", 0.7023, 0.3802, 0.9638], ["O", 0.4404, 0.7718, 0.9073], ["P", 0.6429, 0.8923, 0.759], ["O", 0.6655, 0.862, 0.6308], ["O", 0.9655, 0.6407, 0.6743], ["O", 0.6803, 0.7773, 0.7413], ["O", 0.0787, 0.2353, 0.6915], ["P", 0.1735, 0.0496, 0.7651], ["O", 0.1717, 0.8405, 0.9645], ["Sc", 0.594, 0.6223, 0.7774], ["N", 0.3447, 0.1324, 0.7536], ["O", 0.1056, 0.8847, 0.7654], ["P", 0.9084, 0.2719, 0.9067], ["O", 0.6832, 0.6079, 0.8197], ["O", 0.9637, 0.4704, 0.6295], ["O", 0.0016, 0.8811, 0.9118], ["O", 0.578, 0.0279, 0.8876], ["P", 0.6445, 0.2571, 0.8305], ["Sc", 0.2801, 0.7885, 0.9339], ["O", 0.9773, 0.5577, 0.7322], ["N", 0.8411, 0.5727, 0.9202], ["O", 0.8979, 0.7005, 0.872], ["P", 0.4349, 0.2921, 0.739], ["O", 0.6898, 0.3363, 0.6293], ["O", 0.6469, 0.8351, 0.789], ["O", 0.7227, 0.6307, 0.7056], ["P", 0.5106, 0.364, 0.8661], ["O", 0.4051, 0.6076, 0.7638], ["O", 0.0356, 0.3463, 0.7363], ["O", 0.962, 0.444, 0.7786], ["N", 0.6738, 0.3649, 0.8046], ["Sc", 0.9349, 0.1096, 0.7216], ["O", 0.9273, 0.616, 0.8142], ["O", 0.9194, 0.9895, 0.8717], ["N", 0.182, 0.3536, 0.6301], ["O", 0.1481, 0.7953, 0.6302], ["P", 0.8368, 0.5279, 0.9524], ["O", 0.244, 0.7165, 0.7712], ["O", 0.6063, 0.7774, 0.6888], ["O", 0.4812, 0.1346, 0.8295], ["O", 0.7895, 0.3022, 0.9168], ["O", 0.663, 0.8222, 0.9642], ["P", 0.0571, 0.0239, 0.8888], ["P", 0.825, 0.3346, 0.643], ["O", 0.8191, 0.093, 0.911], ["P", 0.0166, 0.7644, 0.6535], ["N", 0.8306, 0.1914, 0.6332], ["P", 0.9406, 0.4078, 0.747], ["Sc", 0.7815, 0.0765, 0.8631], ["O", 0.3315, 0.6371, 0.6289], ["O", 0.4655, 0.4992, 0.63], ["O", 0.9719, 0.5207, 0.9644], ["Sc", 0.3292, 0.0009, 0.6572], ["Sc", 0.2284, 0.4272, 0.7118], ["O", 0.4913, 0.9903, 0.9633], ["P", 0.3237, 0.4948, 0.642], ["P", 0.7712, 0.543, 0.8043], ["N", 0.1222, 0.1485, 0.9135], ["Sc", 0.4083, 0.2381, 0.7997], ["O", 0.6977, 0.7604, 0.9112], ["P", 0.3522, 0.708, 0.7507], ["P", 0.173, 0.3163, 0.9279], ["O", 0.3346, 0.1495, 0.631], ["Sc", 0.8297, 0.9307, 0.937], ["Sc", 0.6123, 0.9486, 0.6642], ["O", 0.871, 0.9066, 0.7039], ["O", 0.8821, 0.7146, 0.6318], ["O", 0.1754, 0.2992, 0.9623], ["O", 0.925, 0.2773, 0.8738], ["O", 0.76, 0.0467, 0.7525], ["O", 0.1014, 0.9092, 0.6688], ["O", 0.7992, 0.1284, 0.9636], ["O", 0.0004, 0.0209, 0.6287], ["O", 0.999, 0.985, 0.9654], ["Sc", 0.7135, 0.7131, 0.8697], ["O", 0.5147, 0.5152, 0.9649], ["O", 0.7324, 0.1822, 0.8332], ["Sc", 0.0402, 0.6752, 0.7743], ["O", 0.2823, 0.6388, 0.7218], ["O", 0.3394, 0.6691, 0.962], ["O", 0.3436, 0.1673, 0.9659], ["O", 0.5669, 0.5122, 0.8799], ["O", 0.8321, 0.6541, 0.9687], ["O", 0.322, 0.4325, 0.9186], ["Sc", 0.647, 0.1113, 0.9346], ["Sc", 0.3583, 0.0324, 0.8733], ["N", 0.0532, 0.3591, 0.9232], ["O", 0.1958, 0.106, 0.7971], ["O", 0.3251, 0.9779, 0.9155], ["O", 0.8147, 0.353, 0.6749], ["O", 0.4873, 0.3967, 0.7667], ["O", 0.7874, 0.3099, 0.7349], ["O", 0.1066, 0.7117, 0.9041], ["O", 0.0786, 0.094, 0.7484], ["O", 0.3307, 0.5094, 0.674], ["O", 0.4304, 0.2398, 0.8871], ["P", 0.4912, 0.8611, 0.8789], ["O", 0.4757, 0.0158, 0.6863], ["Sc", 0.8019, 0.4926, 0.7049], ["Sc", 0.0132, 0.1757, 0.6527], ["Sc", 0.6108, 0.104, 0.7201], ["O", 0.5621, 0.3019, 0.7213], ["O", 0.4269, 0.3496, 0.8384], ["O", 0.6538, 0.3485, 0.8592], ["O", 0.3657, 0.8447, 0.8611], ["P", 0.7224, 0.7734, 0.7066], ["N", 0.4952, 0.8738, 0.7466], ["P", 0.96, 0.6986, 0.9013], ["O", 0.4762, 0.9788, 0.6306], ["O", 0.7767, 0.593, 0.7721], ["O", 0.7493, 0.0783, 0.6953]]}, "definitions": "The barrier for holes is the channel's valence edge less the insulator's, and that for electrons is the insulator's conduction edge less the channel's. By our own rule, the glass's valence edge passes over one filled level for every 20 anions, which in oxides usually puts it 0.2 to 0.7 eV under the highest, and with nitrogen can put it further. Its conduction edge passes over up to as many empty levels that are spread over fewer than ten atoms.", "run_times": ["r²SCAN and HSE06 on the channel's crystal (8 atoms): 8 s on 16 vCPUs (Intel Xeon).", "melt, quench and vibrations of the glass with PET-MAD, 6 runs (110 atoms): 1,606 to 2,238 s each on 4 vCPUs (AMD EPYC).", "r²SCAN relaxation of the glass in the DFT code, 6 runs (110 atoms): 210 to 949 s each on 16 vCPUs (AMD EPYC).", "levels of the glass in the DFT code, once with HSE06 and twice with dielectric-dependent PBE0, 6 runs (110 atoms): 282 to 519 s each on 16 vCPUs (AMD EPYC, Intel Xeon).", "melt and quench of the insulator on the channel with PET-MAD, 10 runs (284 atoms): 813 to 2,156 s each on 16 vCPUs (AMD EPYC, Intel Xeon).", "r²SCAN relaxation of the stack in the DFT code, 10 runs (380 atoms): 261 to 883 s each on 16 vCPUs (AMD EPYC, Intel Xeon)."]}